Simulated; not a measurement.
{"formula": "Na2HgF6", "space_group": "Pnnm", "property": "orbital make-up of the electronic states", "method": {"name": "r²SCAN, with Löwdin's projections of the states", "program": "our DFT code", "known_error": "In our tests on 61 crystals, our DFT code and VASP agreed within 0.05 eV on a centre and 1 point on a share nine times in ten, but another choice of orbitals often changes a share by 10 to 60% of itself, and typically moves a centre by 0.1 eV, or by 0.3 for an early metal's d and 0.7 for a metal's p."}, "notes": ["Our DFT code projects the states on free atoms' orbitals, made orthogonal by Löwdin's method, and our own script averages over energy, so counts and shares are approximate.", "A shell's centre is the mean energy of the middle 80% of its filled states, over all its element's atoms, and its marks are the means around their 10% and 90% points. Its count includes its share of the bonds, so a formally empty shell has one too.", "What a shell has below the lowest energy that is counted, as in the 2s bands of N, O and F, is left out, so its count can be short.", "Energies are from the valence-band top, and states are counted down to −12 eV, or −17 for Hg 5d. A shell may have gaps between its marks, so its centre is a mean and needn't be a level. Weight in a distant band can pull a mark far out, and the centre too.", "The shares of the highest filled and the lowest empty state are means over any states that are degenerate with them. Those within 0.3 eV can differ, since a flatter band nearby can outweigh that state.", "The rest of the states lies in shells that aren't named, such as most elements' outer s, or in no orbital, as between the atoms. Most metals' empty p shells aren't projected on, so their neighbours' counts and shares take in part of that weight.", "These states are calculated without spin–orbit coupling, which would split Hg 5d.", "The remaining notes are on the crystal's structure and ground state.", "The gap of a halide in r²SCAN is typically 25 to 35% too narrow, by our tests.", "r²SCAN can choose the wrong magnetic order, or give one to a crystal that really has none."], "values": {"filled_shells": {"Hg 5d": {"electrons_per_atom": 9.2, "centre_eV": -5.47, "lower_mark_eV": -6.6, "upper_mark_eV": -1.7}, "F 2p": {"electrons_per_atom": 5.6, "centre_eV": -1.73, "lower_mark_eV": -4.1, "upper_mark_eV": -0.9}}, "shares_within_0.3_eV_of_the_valence_band_top_percent": {"F 2p": 71, "Hg 5d": 28, "the rest": 1}, "shares_within_0.3_eV_of_the_conduction_band_bottom_percent": {"F 2p": 70, "Hg 5d": 29, "the rest": 2}, "shares_of_the_highest_filled_state_percent": {"F 2p": 71, "Hg 5d": 28, "the rest": 1}, "shares_of_the_lowest_empty_state_percent": {"F 2p": 68, "Hg 5d": 29, "the rest": 3}, "other_spins_edge_below_the_valence_band_top_eV": 0.75, "other_spins_edge_above_the_conduction_band_bottom_eV": 4.21, "top_and_bottom_have_opposite_spins": true}, "structure": {"cell": {"a": 5.166, "b": 5.854, "c": 9.423}, "sites": [["Na", "4e", 0, 0, 0.1886], ["Hg", "2c", 0, 0.5, 0], ["F", "4g", 0.2005, 0.1925, 0], ["F", "8h", 0.2161, 0.6568, 0.1585]], "relaxed_in": "r²SCAN", "starting_structure": "a calculated one from the Alexandria database"}, "ground_state": {"method": "r²SCAN", "program": "our DFT code", "energy_above_hull_meV_per_atom": 20, "magnetic_order": "ferromagnetic"}, "run_times": {"this_property": ["Our DFT code, r²SCAN single point with density of states (18 atoms, 75 k-points, 660-point k-mesh for the density of states, spin-polarised): 63 s on 16 vCPUs (Intel Xeon)."]}}